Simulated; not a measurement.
{"step": "CH3CH2CH2CH2* → CH3CH2CH2CH* + H*", "face": "TiSi(210)", "about": "Part of a network of reactions for the thermal atomic layer deposition of TiSi on itself. The slab was cut from the crystal at rev-vdW-DF2's lattice (a = 6.520, b = 3.632, c = 4.994 Å), and is 8.2 Å thick, with its lowest 56% of atoms held and Si outermost. In rev-vdW-DF2 it had the lowest surface energy of 38 endings of 9 low-index faces that aren't polar, each in its smallest cell, at chemical potentials midway between those of the film's equilibria with its two neighbouring solids. In rev-vdW-DF2's tests of this slab with Cl, CO and an adatom, a finer k-mesh than the energies' moved an energy of adsorption by up to 0.005 eV (0.3%), a wider cell (where the site was the same) by 0.006 eV (0.4%), and more held layers by 0.03 eV (1.6%), where the percentages are of those energies' mean size.", "method": "Plane-wave PAW DFT in our DFT code. rev-vdW-DF2 made the structures and vibrations, from starts that learned potentials proposed, and r²SCAN+rVV10, optB88-vdW and RPBE are single points on those structures. optB88-vdW is close kin to rev-vdW-DF2, so their agreement shows little, and RPBE has no dispersion, so it binds large fragments too weakly. A star marks what is adsorbed. Each fragment is alone in its cell on a clean face, where a film that grows is crowded and rough. Energies are electronic, with no zero-point energy unless they say so. The slab is Ti32Si32, with its lowest 36 atoms held, in a cell of 0.97 nm² by 27.5 Å, with a dipole correction. Its k-mesh is 2×2 shifted for structures and 3×3 shifted for energies, which are extrapolated from a Gaussian smearing of 0.2 eV. Each energy had a search for lower electronic states. rev-vdW-DF2's also tested for a magnet, and the other methods have spin only where it found one. Wavenumbers are with the slab held still, so by the reduced mass the stretch of a bond to one of its atoms is too low, by up to about half where that atom is much the lighter. Reactants and products are each at their lowest found, and apart, from runs that aren't among those timed here. Atoms count as bonded within 1.22 times the sum of their covalent radii plus 0.1 Å, and hollows of different stacking aren't told apart.", "search": "The learned potential PET-MAD began 18 scans and 40 guesses with the bonds half made, and refined the lowest, which it also tried at 24 other places. Another learned potential climbed from 32 copies of the lowest tops. DFT tried 3 of the lowest paths, and a lower one may exist. Moves between sites and conformers are taken to be faster than the step. One calculator jumped between all these structures, which is the likely cause of any warning on its trajectory's energy.", "known_errors": ["Against 15 barriers of small molecules on Ru, Rh, Ir and NiAl, derived from measurements (three are those of functionals that match molecular beams, one of them RPBE), the mean absolute error was 0.41 eV (46% of the mean size) in rev-vdW-DF2, 0.50 (55%) in r²SCAN+rVV10, 0.35 (39%) in optB88-vdW and 0.16 (18%) in RPBE. On average rev-vdW-DF2 put the 7 from the gas 0.56 eV (77%) too low, the 5 splittings on the surface 0.29 eV (31%) too low and the 3 recombinations 0.28 eV (22%) too high. In rev-vdW-DF2, 29 differences between them of over 0.2 eV (0.87 on average) were 58% off, and 86% had the right sign. So rev-vdW-DF2 missed our pass mark (0.2 eV and 25%, with differences under 50% off and 85% right in sign). RPBE met it. Trends between faces are barely tested. No measured case had a halogen, a precursor or a large ligand, or was on Mo or a silicide.", "A random 162 steps were searched again on PET-MAD alone, about three times as hard and from another seed. In rev-vdW-DF2 its top was over 0.1 eV lower (about 14% of a typical barrier) in 24, and that much higher in 11. Only 10 of the lower ones were converged saddles that lead to the products, and those were at most 0.5 eV lower.", "As a test of the program alone, VASP made r²SCAN+rVV10 single points on the same structures for 1099 steps of smaller fragments without spin. Its barriers differed from our DFT code's by a mean 0.004 eV (0.6% of their mean size), and by at most 0.03."], "outcome": "The top is a saddle that was converged on DFT's forces, with a negative curvature along its mode. DFT relaxations from its two sides gave the structures before and after it. Those could stop at 0.05 eV/Å, so either may be a shelf and no true minimum.", "top_above_the_reactants_eV": {"rev-vdW-DF2": 0.69, "r²SCAN+rVV10": 0.71, "optB88-vdW": 0.78, "RPBE": 0.84, "range": "0.15 eV, 20% of their mean size (0.09 eV without RPBE)"}, "reaction_energy_eV": {"rev-vdW-DF2": -0.25, "r²SCAN+rVV10": -0.24, "optB88-vdW": -0.18, "RPBE": 0.0, "range": "0.25 eV, 149% of their mean size (0.07 eV without RPBE)", "signs": "too near zero to tell"}, "rates": {"about": "By transition-state theory, at kT/h over the highest in free energy of the top and the two sides, with no tunnelling, diffusion or count of equivalent paths. Where two fragments meet, a constant is per site, and is to be multiplied by both coverages. The adsorbate's atoms vibrate harmonically on a rigid slab, with imaginary modes and those under 50 cm⁻¹ raised to that, which understates the entropy of what is loosely bound.", "°C": [200, 300, 400], "forward": {"rev-vdW-DF2_zero_point_change_to_the_top_eV": -0.14, "rev-vdW-DF2_prefactor_over_the_top_at_300_°C_per_s": "3.3e+12", "log10_rate_constant_per_s": {"rev-vdW-DF2": [6.7, 7.7, 8.5], "r²SCAN+rVV10": [6.4, 7.5, 8.3], "optB88-vdW": [5.7, 6.9, 7.8], "RPBE": [5.1, 6.4, 7.4], "range": [1.6, 1.3, 1.1], "range_without_RPBE": [1.0, 0.8, 0.7]}}, "backward": {"rev-vdW-DF2_zero_point_change_to_the_top_eV": -0.01, "rev-vdW-DF2_prefactor_over_the_top_at_300_°C_per_s": "9.4e+12", "log10_rate_constant_per_s": {"rev-vdW-DF2": [3.1, 4.8, 6.1], "r²SCAN+rVV10": [2.8, 4.6, 5.9], "optB88-vdW": [2.8, 4.6, 5.9], "RPBE": [4.1, 5.7, 6.8], "range": [1.3, 1.1, 0.9], "range_without_RPBE": [0.3, 0.2, 0.2]}}}, "in_rev-vdW-DF2": {"apart": {"CH3CH2CH2CH2*": "C to 1 Si and 1 Ti; H to 1 Ti", "CH3CH2CH2CH*": "C to 1 Si and 2 Ti; H to 1 Ti (×2); C to 1 Ti", "H*": "H to 1 Si and 2 Ti"}, "along_the_path": {"before": {"eV_against_the_top_on_the_structures_mesh": -0.61, "parting_C1–H2_Å": 1.13, "bonded": "C to 1 Si and 2 Ti; H to 1 Ti (×2); C to 1 Ti"}, "top": {"eV_against_the_top_on_the_structures_mesh": 0.0, "parting_C1–H2_Å": 1.61, "bonded": "C to 1 Si and 2 Ti; H to 1 Si and 2 Ti; C to 1 Ti; H to 1 Ti"}, "after": {"eV_against_the_top_on_the_structures_mesh": -0.05, "parting_C1–H2_Å": 1.98, "bonded": "C to 1 Si and 2 Ti; H to 1 Si and 2 Ti; C to 1 Ti; H to 1 Ti"}}, "at_the_top": {"bonds_to_the_slab_Å": {"C1–Si(s)": [1.88], "C1–Ti(s)": [2.29, 2.51], "H2–Si(s)": [1.8], "H2–Ti(s)": [1.92, 1.93], "C4–Ti(s)": [2.57], "H6–Ti(s)": [2.06]}, "own_bonds_Å": {"C1–C4": 1.52, "C4–H6": 1.14, "C4–C7": 1.54, "C7–C10": 1.53}, "bader_charge_e": -1.28, "bader_charges_e": {"C1": -1.01, "C4": 0.01, "C7": 0.06, "C10": 0.03}, "work_function_eV": {"clean": 4.59, "with_it": 3.91}, "d_band_centre_of_the_bonded_atoms_when_clean_eV": 1.05, "largest_move_of_a_slab_atom_Å": 0.25, "wavenumbers_cm-1": "614i 43 69 108 160 171 240 362 378 486 566 732 760 807 860 961 1015 1049 1068 1095 1129 1232 1271 1281 1303 1325 1364 1428 1446 1453 1483 2502 2830 2919 2935 2937 2960 3000 3014", "structure_Å": "C1 0.00 0.00 1.12; H2 -1.37 0.32 0.33; H3 0.07 1.06 1.46; C4 -0.64 -0.92 2.14; H5 -1.47 -0.40 2.66; H6 -1.16 -1.83 1.68; C7 0.35 -1.51 3.16; H8 -0.20 -2.23 3.79; H9 1.11 -2.09 2.61; C10 1.00 -0.44 4.02; H11 0.25 0.16 4.56; H12 1.60 0.25 3.41; H13 1.67 -0.89 4.77; Ti(s) -0.42 1.53 -0.82; Ti(s) -1.02 -1.45 -0.34; Si(s) 1.44 -0.61 0.07; Si(s) -2.77 0.37 -0.80"}}, "run_times": ["a search for a fragment's poses with the learned potential PET-MAD (77 atoms): 523 s on 16 vCPUs (Intel Xeon).", "a search for a step's saddles with the learned potential PET-MAD (77 atoms): 812 s on 16 vCPUs (AMD EPYC).", "rev-vdW-DF2 search for a saddle and its ends in our DFT code, with the learned potential PET-MAD choosing the steps (77 atoms): 1,695 s on 16 vCPUs (Intel Xeon).", "rev-vdW-DF2 relaxation of a slab in our DFT code (64 atoms): 52 s on 16 vCPUs (Intel Xeon).", "rev-vdW-DF2 single point on a slab in our DFT code, with a search for lower electronic states, 3 runs (64 to 77 atoms): 33 to 600 s each on 16 vCPUs (AMD EPYC, Intel Xeon).", "r²SCAN+rVV10 single point on a slab in our DFT code, with a search for lower electronic states, 2 runs (64 to 77 atoms): 89 to 202 s each on 16 vCPUs (AMD EPYC, Intel Xeon).", "optB88-vdW single point on a slab in our DFT code, with a search for lower electronic states, 2 runs (64 to 77 atoms): 43 to 49 s each on 16 vCPUs (Intel Xeon).", "RPBE single point on a slab in our DFT code, with a search for lower electronic states, 2 runs (64 to 77 atoms): 27 to 33 s each on 16 vCPUs (AMD EPYC).", "searches for saddles and their ends with a learned potential, and not DFT (77 atoms): 16 s on one shared H100.", "rev-vdW-DF2 force constants of an adsorbate by finite differences in our DFT code, 3 runs (77 atoms): 515 to 1,099 s each on 16 vCPUs (Intel Xeon)."]}